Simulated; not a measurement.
{"formula": "Tl3PuS3", "space_group": "P2_1/m", "property": "orbital make-up of the electronic states", "method": {"name": "r²SCAN+rVV10, with Löwdin's projections of the states", "program": "our DFT code", "known_error": "In our tests on 61 crystals, our DFT code and VASP agreed within 0.05 eV on a centre and 1 point on a share nine times in ten, but another choice of orbitals often changes a share by 10 to 60% of itself, and typically moves a centre by 0.1 eV, or by 0.3 for an early metal's d and 0.7 for a metal's p."}, "notes": ["Our DFT code projects the states on free atoms' orbitals, made orthogonal by Löwdin's method, and our own script averages over energy, so counts and shares are approximate.", "A shell's centre is the mean energy of the middle 80% of its filled states, over all its element's atoms, and its marks are the means around their 10% and 90% points. Its count includes its share of the bonds, so a formally empty shell has one too.", "Energies are from the valence-band top, and states are counted down to −12 eV, or −17 for Tl 6s, Tl 6p, Pu 6d and S 3p. A shell may have gaps between its marks, so its centre is a mean and needn't be a level. Weight in a distant band can pull a mark far out, and the centre too.", "In reality the 5f states of Pu are much changed by spin–orbit coupling and by correlation, which are left out, so their figures are only a rough guide.", "The shares of the highest filled and the lowest empty state are means over any states that are degenerate with them. Those within 0.3 eV can differ, since a flatter band nearby can outweigh that state.", "The rest of the states lies in shells that aren't named, such as most elements' outer s, or in no orbital, as between the atoms. Most metals' empty p shells aren't projected on, so their neighbours' counts and shares take in part of that weight.", "The d shell of Pu is wide enough to take in part of the neighbours' states, so its weight in the filled states can be too high.", "These states are calculated without spin–orbit coupling, which would split Tl 6p, and could mix or swap the make-up of the band edges.", "The remaining notes are on the crystal's structure and ground state.", "A partly filled 5f shell has several states in r²SCAN, and a calculation can end in one that is up to 0.1 eV per atom above the lowest, with another gap and another ranking of the magnetic orders.", "r²SCAN puts the filled 5f levels of plutonium too high and the empty ones too low, so the real gap may be much wider than r²SCAN's.", "The ground state's two gaps alone don't show whether spin–orbit coupling has inverted the bands.", "With spin–orbit coupling a gap in r²SCAN+rVV10 is usually too narrow, unless the bands are inverted, so it needn't be nearer the real one than the gap without.", "r²SCAN+rVV10 can choose the wrong magnetic order, or give one to a crystal that really has none."], "caution": "The crystal's structure or ground state is in some doubt; see the notes after the results.", "structure": {"cell": {"a": 8.497, "b": 4.136, "c": 11.75, "beta": 97.42}, "sites": [["Tl", "2e", 0.105, 0.25, 0.3521], ["Tl", "2e", 0.1811, 0.25, 0.8555], ["Tl", "2e", 0.6683, 0.25, 0.884], ["Pu", "2e", 0.6117, 0.25, 0.3825], ["S", "2e", 0.1676, 0.25, 0.6037], ["S", "2e", 0.6117, 0.25, 0.6198], ["S", "2e", 0.577, 0.25, 0.1459]], "relaxed_in": "r²SCAN+rVV10", "starting_structure": "a calculated one from the Alexandria database"}, "values": {"filled_shells": {"Tl 6s": {"electrons_per_atom": 1.8, "centre_eV": -5.34, "lower_mark_eV": -7.1, "upper_mark_eV": -2.0}, "Tl 6p": {"electrons_per_atom": 1.0, "centre_eV": null, "lower_mark_eV": null, "upper_mark_eV": -2.0}, "Pu 6d": {"electrons_per_atom": 2.0, "centre_eV": null, "lower_mark_eV": null, "upper_mark_eV": -2.1}, "Pu 5f": {"electrons_per_atom": 5.3, "centre_eV": -0.8, "lower_mark_eV": -2.3, "upper_mark_eV": -0.3}, "S 3p": {"electrons_per_atom": 4.5, "centre_eV": -3.04, "lower_mark_eV": -5.4, "upper_mark_eV": -1.9}}, "shares_within_0.3_eV_of_the_valence_band_top_percent": {"Pu 5f": 91, "S 3p": 6, "Tl 6p": 1, "Pu 6d": 1, "the rest": 1}, "shares_within_0.3_eV_of_the_conduction_band_bottom_percent": {"Pu 5f": 59, "Tl 6p": 30, "S 3p": 3, "Tl 6s": 2, "Pu 6d": 1, "the rest": 4}, "shares_of_the_highest_filled_state_percent": {"Pu 5f": 60, "S 3p": 37, "Pu 6d": 1, "the rest": 2}, "shares_of_the_lowest_empty_state_percent": {"Tl 6p": 80, "Tl 6s": 5, "S 3p": 2, "Pu 5f": 2, "the rest": 11}, "other_spins_edge_below_the_valence_band_top_eV": 1.23, "other_spins_edge_above_the_conduction_band_bottom_eV": 0.05, "top_and_bottom_have_opposite_spins": true}, "ground_state": {"method": "r²SCAN+rVV10", "program": "our DFT code", "energy_above_hull_meV_per_atom": 0, "magnetic_order": "ferromagnetic", "kind_of_order_is_decided_in_this_method": false}, "notes_on_the_results": {"notes": ["Part of Tl 6p lies far down, among the s bands, which pull its lower mark down to −12.6 eV, and can pull its centre too, which comes out at −4.49 eV, so neither is given as a value.", "Part of Pu 6d lies far down, among the s bands, which pull its lower mark down to −13.2 eV, and can pull its centre too, which comes out at −5.47 eV, so neither is given as a value.", "The remaining notes are on the crystal's structure and ground state.", "The ground state's moments on plutonium are the spins alone, without the orbital moments that spin–orbit coupling brings. The real moments on plutonium, and their order, may be quite different, or they may vanish.", "The magnetic order is undecided, since the lowest states are too close to rank with confidence.", "The gap depends on the order: in r²SCAN+rVV10 and on the same k-points, another state, with opposed spins and no net moment, has a gap that is 0.23 eV wider."]}, "run_times": {"this_property": ["Our DFT code, r²SCAN+rVV10 single point with density of states (14 atoms, 84 k-points, 490-point k-mesh for the density of states, spin-polarised): 3.1 min on 16 vCPUs (Intel Xeon)."]}}